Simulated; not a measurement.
{"formula": "CrHfTaO6", "space_group": "P4_2nm", "property": "band gap", "method": {"name": "HSE06, without phonons or spin–orbit coupling, but for the values that name the coupling", "program": "dft", "known_error": "In our tests on 44 magnetic insulators of 3d metals, HSE06 missed the measured gap, mostly an edge of absorption, by 0.7 eV on average, and was usually too wide."}, "notes": ["Whether the gap is direct is judged in the zone of the magnetic cell, which is twice as large as the crystal's primitive cell and folds its bands.", "Excitations within a partly filled d shell can absorb light far below this gap.", "That is with the moments along c, and is only an estimate, since a magnet's band edges may be other states in the two methods.", "The remaining notes are on the crystal's structure and ground state.", "r²SCAN+U can choose the wrong magnetic order, or give one to a crystal that really has none."], "structure": {"cell": {"a": 4.713, "c": 9.266}, "sites": [["Cr", "2a", 0, 0, 0], ["Hf", "2a", 0, 0, 0.3308], ["Ta", "2a", 0, 0, 0.6659], ["O", "4c", 0.189, 0.189, 0.8325], ["O", "4c", 0.1984, 0.1984, 0.5078], ["O", "4c", 0.2003, 0.2003, 0.162]], "relaxed_in": "r²SCAN+U (U = 1 eV on Cr)", "starting_structure": "a calculated one from the Alexandria database"}, "values": {"band_gap_eV": 4.1, "gap_type": "indirect", "least_direct_gap_eV": 4.27, "band_gap_with_spin_orbit_eV": 4.1, "sizes_of_the_largest_moments_within_atomic_spheres_μB": {"Cr": 2.48}}, "ground_state": {"method": "r²SCAN+U", "program": "dft", "energy_above_hull_meV_per_atom": 23, "band_gap_eV": 2.72, "band_gap_with_spin_orbit_eV": 2.72, "magnetic_order": "antiferromagnetic"}, "notes_on_the_results": {"notes": ["Spin–orbit coupling doesn't change the gap in r²SCAN+U on this structure, and so is taken not to change HSE06's."]}, "run_times": {"this_property": ["HSE06 single point with band energies (36 atoms, 45 k-points, bands at 10 k-points, spin-polarised): 4.5 min on 32 vCPUs (AMD EPYC)."]}}